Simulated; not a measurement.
{"formula": "Ag2Sn3Se4", "space_group": "C2/m", "property": "band gap", "method": {"name": "HSE06, without phonons or spin–orbit coupling, but for the values that name the coupling", "program": "dft", "known_error": "In our tests on 80 compounds of Cu or Ag, HSE06 missed the measured gap by 0.35 eV on average, and was usually too narrow."}, "notes": ["HSE06's band edges were sought on its k-mesh, at points where the ground state's bands lie at or near their edges, and where its own levels pointed to a narrower gap. So a place that symmetry doesn't fix is usually taken from those bands, and is only rough.", "The change that spin–orbit coupling makes to the gap is from HSE06 made self-consistent with it.", "Coordinates of k are in the reciprocal axes of the conventional cell."], "structure": {"cell": {"a": 13.814, "b": 4.287, "c": 9.488, "beta": 127.76}, "sites": [["Ag", "4i", 0.3123, 0, 0.6225], ["Sn", "2a", 0, 0, 0], ["Sn", "4i", 0.3775, 0, 0.2548], ["Se", "4i", 0.0627, 0, 0.3623], ["Se", "4i", 0.317, 0, 0.9146]], "relaxed_in": "r²SCAN+rVV10", "starting_structure": "a calculated one from the Alexandria database"}, "values": {"band_gap_eV": 0.52, "gap_type": "indirect", "valence_top_at": "zone-boundary point k = (1, 0, −0.5)", "conduction_bottom_at": "near k = (0.91, 0, −0.51)", "least_direct_gap_eV": 0.55, "least_direct_gap_at": "near k = (0.95, 0, −0.53)", "band_gap_with_spin_orbit_eV": 0.49, "gap_type_with_spin_orbit": "indirect, but nearly direct", "least_direct_gap_with_spin_orbit_eV": 0.52}, "ground_state": {"method": "r²SCAN+rVV10", "program": "dft", "energy_above_hull_meV_per_atom": 73, "band_gap_eV": 0.35, "band_gap_with_spin_orbit_eV": 0.33, "magnetic_order": "none"}, "notes_on_the_results": {"notes": ["At their nearest, the two edges' k-points lie 0.06 Å⁻¹ apart."]}, "run_times": {"this_property": ["HSE06 single point with band energies, 2 runs (9 atoms): 19 s (24 k-points, bands at 4 k-points) and 45 s (81 k-points, bands at 11 k-points) on 16 vCPUs (AMD EPYC).", "HSE06 single point (9 atoms, 81 k-points): 1.8 min on 16 vCPUs (AMD EPYC).", "HSE06+SOC single point with band energies (9 atoms, 24 k-points, bands at 4 k-points): 2.3 min on 16 vCPUs (AMD EPYC).", "Together these used 83 vCPU-minutes."]}}